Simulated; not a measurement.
{"reaction": "V(tBu)4 → VH(tBu)3 + Me2C=CH2", "what": "β-Hydride elimination from tBu in tetrakis(tert-butyl)vanadium, in the gas", "ligands": {"tBu": "tert-butyl"}, "about": "Each species is calculated as one uncharged molecule in vacuum, in its lowest form found, whatever its form in a real solid, liquid or vapour. Molecules are chosen to fill series, and some have never been made.", "series": ["β-Hydride elimination from tBu in M(tBu)4, in the gas", "β-Hydride elimination from X in VX4, in the gas"], "method": {"program": "The DFT code, in Gaussian basis sets, with all electrons and scalar relativity (X2C).", "structures": "Shapes, conformers and spins were searched with the learned potential OrbMol-v2. The lowest few of each spin were then relaxed in PBE0-D3(BJ), which also gave the harmonic vibrations. That used x2c-TZVPPall on C and H, and the energies' basis on other atoms.", "energies": "Single points on those structures, each with a search for lower electronic states, in x2c-TZVPPall (quadruple zeta from K on) with added diffuse functions, and with no counterpoise correction. Open shells are unrestricted, and so is a singlet where that lowers it. Each species has the spin that is lowest in ωB97M-V, which is the main method. ωB97M(2) is a double hybrid. Its second-order term can fail badly for a partly filled d shell, above all in the first row.", "thermal_terms": "An ideal gas at 1 bar, of rigid rotors with PBE0-D3(BJ)'s unscaled harmonic vibrations. The entropy of modes under about 100 cm⁻¹ is damped by Grimme's formula. Only one conformer counts, so entropies and free energies of floppy molecules are rough. All the methods share these terms, and the spin–orbit shift.", "charges_and_bond_orders": "Intrinsic charges and spin populations come from the DFT code's own form of intrinsic atomic orbitals, and bond orders are Wiberg–Mayer indices in similar orbitals.", "spin_orbit_coupling": "Only degenerate radicals' first-order lowering is counted, from their PBE0 orbitals, or for a free atom from the DFT code's built-in PBE atom."}, "check_against_measurements": "This kind of step is unchecked, as the check had no such case. On 16 measured enthalpies of reductive elimination (of H2, CH4, SiH4 or a halogen, mostly from groups 13 and 14), ωB97M-V is off by a mean of 11 kJ/mol (3.7%), and passes the marks that were set beforehand.", "check_of_the_search": "Of 139 random reactions that were searched again, with 2.5 times the effort and other random starts, 0 of 263 species and 2 of 32 saddles came out over 4 kJ/mol lower. The largest fall in a barrier was 41 kJ/mol (13%). The reaction enthalpies moved by a mean of 0.1 kJ/mol (0.04%). That leaves out 1 whose repeat hadn't ended.", "products_less_reactants": {"enthalpy_at_298_K_kJ_per_mol": {"ωB97M-V": 78.4, "PBE0-D3(BJ)": 87.5, "r²SCAN-D4": 77.4, "ωB97M(2)": 75.4}, "agreement": "The 4 values agree on its sign. They span 12 kJ/mol, or 15% of ωB97M-V's.", "its_parts_kJ_per_mol": {"ωB97M-V electronic energy": 97.1, "spin–orbit shift": 0.0, "PBE0-D3(BJ) zero-point energy": -19.3, "heating to 298 K": 0.7}, "PBE0-D3(BJ)_entropy_at_298_K_J_per_mol_K": 199, "ωB97M-V_Gibbs_energy_at_1_bar_kJ_per_mol": {"298 K": 19, "500 K": -20, "700 K": -58}, "D3(BJ)_dispersion's_part_of_PBE0's_value_kJ_per_mol": 34.7}, "barrier": {"path": "One step, in the reactant's spin, in which a hydrogen moves from the ligand's β carbon to the centre, through a four-membered ring. No other mechanism was searched, and one may be faster.", "search": "It's the lowest found in 40 tries with the learned potential OrbMol-v2, refined in PBE0-D3(BJ). It was followed downhill to both sides in PBE0-D3(BJ) too. ", "check_against_measurements": "This reaction counts as unchecked, as the check had too few cases like it. A check on 9 measured activation energies (of β-hydride elimination from alkyls of B, Al and Ga, and of the decay of SiH4, Si2H6 and GeH4) missed its marks, as only 5 gave a saddle in PBE0. With ωB97M-V added for such saddles, 9 of the same cases give one, and ωB97M-V is off by a mean of 10 kJ/mol (6.3%), and most on Si2H6, whose saddle lies under its products. Its changes between like molecules are 83% off, and too few are clear for a verdict.", "from_the_separate_reactants_to_the_saddle_without_tunnelling": {"enthalpy_at_298_K_kJ_per_mol": {"ωB97M-V": 133.1, "PBE0-D3(BJ)": 141.1, "r²SCAN-D4": 136.6, "ωB97M(2)": 121.8}, "agreement": "The 4 values agree on its sign. They span 19 kJ/mol, or 14% of ωB97M-V's.", "its_parts_kJ_per_mol": {"ωB97M-V electronic energy": 144.9, "spin–orbit shift": 0.0, "PBE0-D3(BJ) zero-point energy": -8.5, "heating to 298 K": -3.4}, "PBE0-D3(BJ)_entropy_at_298_K_J_per_mol_K": -12, "ωB97M-V_Gibbs_energy_at_1_bar_kJ_per_mol": {"298 K": 137, "500 K": 141, "700 K": 146}, "D3(BJ)_dispersion's_part_of_PBE0's_value_kJ_per_mol": 0.9}, "saddle_in_PBE0-D3(BJ)": {"imaginary_wavenumber_cm⁻¹": 73, "breaking": [{"bond": "C–H", "length_Å": 2.15, "order": 0.07}, {"bond": "V–C", "length_Å": 3.197, "order": 0.1}], "forming": [{"bond": "V–H", "length_Å": 1.624, "order": 0.71}], "moving_hydrogen's_intrinsic_charge_e": -0.25, "centre's_intrinsic_charge_e": 1.03, "atoms_Å": "V 0.000 0.000 0.000; C -1.097 -1.446 2.209; C -1.749 -0.358 2.652; C -1.165 0.523 3.709; C -3.179 -0.113 2.289; H -0.130 -1.722 2.607; H -1.592 -2.180 1.588; H 0.148 -1.551 0.459; H -0.113 0.299 3.886; H -1.257 1.582 3.467; H -1.707 0.369 4.649; H -3.349 0.901 1.927; H -3.528 -0.816 1.534; H -3.805 -0.235 3.180; C -1.743 2.689 0.836; C -0.399 2.059 0.515; C -0.077 2.267 -0.952; C 0.659 2.710 1.396; H -2.013 2.579 1.886; H -1.714 3.771 0.638; H -2.561 2.282 0.237; H 0.428 1.395 -1.433; H 0.633 3.081 -1.126; H -0.968 2.448 -1.554; H 1.676 2.440 1.107; H 0.540 2.445 2.449; H 0.592 3.806 1.331; C 2.164 -0.217 1.044; C 1.992 -0.366 -0.463; C 2.437 -1.724 -0.959; C 2.760 0.708 -1.219; H 2.349 -1.173 1.531; H 1.272 0.208 1.574; H 2.953 0.493 1.309; H 2.215 -1.844 -2.021; H 1.945 -2.534 -0.422; H 3.525 -1.842 -0.847; H 2.584 1.715 -0.839; H 3.840 0.521 -1.147; H 2.506 0.706 -2.283; C -0.814 -2.346 -1.822; C -0.742 -0.830 -1.763; C -0.342 -0.307 -3.129; C -2.037 -0.232 -1.244; H -1.179 -2.779 -0.891; H -1.486 -2.664 -2.634; H 0.163 -2.785 -2.023; H 0.669 -0.631 -3.388; H -1.011 -0.702 -3.906; H -0.371 0.781 -3.207; H -2.792 -0.988 -1.025; H -2.461 0.523 -1.907; H -1.936 0.327 -0.270"}}, "rates": {"method": "Transition-state theory for this one path, with no tunnelling or recrossing. It's capped where the step or its reverse would outrun the collisions of hard spheres 5 Å across. It's the forward rate alone, in the high-pressure limit, so a small molecule at a reactor's pressure can be far slower, and a surface far faster. The rates aren't checked against measurements, and an error of 10 kJ/mol changes one 8-fold at 300 °C. The methods share their entropies, whose error can be tenfold too, and isn't in the spread.", "200 °C": {"log10_of_the_rate_per_s": {"ωB97M-V": -2.5, "PBE0-D3(BJ)": -3.4, "r²SCAN-D4": -2.9, "ωB97M(2)": -1.2}, "spread_across_methods_in_powers_of_ten": 2.1, "in_ωB97M-V": {"set_by": "the saddle", "ΔH_kJ_per_mol": 131, "log10_of_the_prefactor_of_exp(−ΔH/RT)_per_s": 12.0}}, "300 °C": {"log10_of_the_rate_per_s": {"ωB97M-V": 0.1, "PBE0-D3(BJ)": -0.7, "r²SCAN-D4": -0.2, "ωB97M(2)": 1.1}, "spread_across_methods_in_powers_of_ten": 1.8, "in_ωB97M-V": {"set_by": "the saddle", "ΔH_kJ_per_mol": 131, "log10_of_the_prefactor_of_exp(−ΔH/RT)_per_s": 12.0}}, "400 °C": {"log10_of_the_rate_per_s": {"ωB97M-V": 1.9, "PBE0-D3(BJ)": 1.2, "r²SCAN-D4": 1.6, "ωB97M(2)": 2.7}, "spread_across_methods_in_powers_of_ten": 1.5, "in_ωB97M-V": {"set_by": "the saddle", "ΔH_kJ_per_mol": 130, "log10_of_the_prefactor_of_exp(−ΔH/RT)_per_s": 11.9}}}, "species": [{"species": "V(tBu)4", "name": "tetrakis(tert-butyl)vanadium", "formula": "C16H36V", "spin": "doublet", "⟨S²⟩_in_ωB97M-V": 0.785, "starts_relaxed": {"by the learned potential": 32, "by DFT, until clearly higher": 1}, "in_PBE0-D3(BJ)": {"bonds_to_the_centre": [{"ligand": "tBu", "count": 4, "distances_Å": {"V–C": 2.085}, "bond_order": 0.78, "relaxed_force_constant_N_per_m": 153, "ligand's_intrinsic_charge_e": -0.31}], "angles_degrees": {"C–V–C": [106, 111, 112]}, "centre's_charge_e": {"intrinsic": 1.22, "Bader": 1.64}, "centre's_intrinsic_spin_population": 1.28, "dipole_moment_D": 0.0, "highest_filled_level_eV": -6.13, "orbital_gap_eV": 4.21, "zero_point_energy_kJ_per_mol": 1269.2, "entropy_at_298_K_J_per_mol_K": 675, "strongest_harmonic_infrared_bands_[cm⁻¹,km/mol]": [[813, 70], [1178, 67], [2997, 930], [3089, 181], [3132, 94]], "atoms_Å": "V 0.000 0.000 0.000; C -0.325 -2.134 2.105; C -0.766 -0.706 1.806; C -0.364 0.189 2.973; C -2.288 -0.682 1.682; H -0.848 -2.500 3.000; H -0.556 -2.829 1.296; H 0.743 -2.204 2.314; H 0.717 0.267 3.097; H -0.768 1.198 2.880; H -0.764 -0.225 3.909; H -2.682 0.301 1.420; H -2.664 -1.401 0.955; H -2.731 -0.952 2.651; C -1.629 2.503 0.303; C -0.241 2.065 -0.151; C -0.002 2.575 -1.567; C 0.792 2.702 0.776; H -1.809 2.282 1.356; H -1.728 3.591 0.188; H -2.431 2.047 -0.280; H 0.966 2.274 -1.970; H -0.022 3.674 -1.570; H -0.774 2.245 -2.264; H 1.816 2.546 0.438; H 0.719 2.350 1.807; H 0.631 3.789 0.801; C 2.683 0.287 -1.118; C 2.013 -0.541 -0.023; C 2.708 -0.248 1.301; C 2.194 -2.017 -0.359; H 2.714 1.351 -0.884; H 2.211 0.170 -2.095; H 3.725 -0.042 -1.230; H 2.352 -0.888 2.109; H 2.596 0.790 1.620; H 3.786 -0.436 1.200; H 1.833 -2.262 -1.359; H 3.263 -2.271 -0.339; H 1.697 -2.679 0.352; C -1.187 -2.307 -1.341; C -1.007 -0.819 -1.632; C -0.200 -0.675 -2.917; C -2.381 -0.194 -1.839; H -1.867 -2.496 -0.509; H -1.625 -2.795 -2.223; H -0.248 -2.822 -1.132; H 0.745 -1.219 -2.878; H -0.770 -1.095 -3.758; H 0.017 0.364 -3.169; H -3.006 -0.236 -0.945; H -2.917 -0.738 -2.629; H -2.321 0.847 -2.159"}}, {"species": "VH(tBu)3", "name": "tris(tert-butyl)hydridovanadium", "formula": "C12H28V", "spin": "doublet", "⟨S²⟩_in_ωB97M-V": 0.781, "starts_relaxed": {"by the learned potential": 32, "by DFT, until clearly higher": 1}, "in_PBE0-D3(BJ)": {"bonds_to_the_centre": [{"ligand": "H", "count": 1, "distances_Å": {"V–H": 1.675}, "bond_order": 0.81, "relaxed_force_constant_N_per_m": 165, "ligand's_intrinsic_charge_e": -0.34}, {"ligand": "tBu", "count": 1, "distances_Å": {"V–C": 2.045}, "bond_order": 0.75, "relaxed_force_constant_N_per_m": 172, "ligand's_intrinsic_charge_e": -0.21}, {"ligand": "tBu", "count": 1, "distances_Å": {"V–C": 2.101}, "bond_order": 0.78, "relaxed_force_constant_N_per_m": 157, "ligand's_intrinsic_charge_e": -0.33}, {"ligand": "tBu", "count": 1, "distances_Å": {"V–C": 2.024}, "bond_order": 0.75, "relaxed_force_constant_N_per_m": 182, "ligand's_intrinsic_charge_e": -0.2}], "angles_degrees": {"C–V–C": [93, 111, 117], "C–V–H": [106, 112, 118]}, "centre's_charge_e": {"intrinsic": 1.07, "Bader": 1.58}, "centre's_intrinsic_spin_population": 1.27, "dipole_moment_D": 0.91, "highest_filled_level_eV": -6.19, "orbital_gap_eV": 4.59, "zero_point_energy_kJ_per_mol": 966.6, "entropy_at_298_K_J_per_mol_K": 584, "strongest_harmonic_infrared_bands_[cm⁻¹,km/mol]": [[1697, 320], [2992, 302], [2998, 211], [3079, 123], [3120, 99]], "atoms_Å": "V 0.000 0.000 0.000; H -1.117 -1.135 0.520; C 1.034 1.378 -2.439; C -0.241 0.787 -1.873; C -1.431 1.639 -2.252; C -0.455 -0.668 -2.272; H 1.917 0.778 -2.216; H 0.971 1.455 -3.533; H 1.210 2.384 -2.053; H -2.365 1.273 -1.820; H -1.298 2.677 -1.941; H -1.559 1.644 -3.343; H 0.309 -1.047 -2.948; H -0.460 -1.385 -1.409; H -1.443 -0.826 -2.706; C 2.981 0.134 0.406; C 1.885 -0.904 0.202; C 2.263 -1.794 -0.976; C 1.787 -1.796 1.441; H 2.820 0.755 1.289; H 3.091 0.803 -0.451; H 3.951 -0.365 0.546; H 1.532 -2.587 -1.150; H 3.225 -2.288 -0.776; H 2.383 -1.239 -1.908; H 2.703 -2.396 1.537; H 0.952 -2.500 1.383; H 1.686 -1.228 2.367; C 0.134 1.066 2.169; C -0.267 1.796 0.895; C -1.772 1.988 0.889; C 0.511 3.059 0.650; H -0.080 -0.026 2.122; H 1.183 1.189 2.426; H -0.480 1.383 3.017; H -2.311 1.032 0.814; H -2.110 2.448 1.827; H -2.100 2.621 0.068; H 0.350 3.792 1.452; H 1.586 2.871 0.594; H 0.206 3.534 -0.284"}}, {"species": "Me2C=CH2", "name": "isobutene", "formula": "C4H8", "smiles": "C=C(C)C", "spin": "singlet"}], "run_times": ["search over shapes, conformers and spins, with the learned potential OrbMol-v2, 3 runs (12 to 53 atoms): 18 to 483 s each on 4 vCPUs (AMD EPYC, Intel Xeon).", "PBE0-D3(BJ) relaxations and vibrations, in the DFT code (53 atoms): 987 s on 32 vCPUs (AMD EPYC).", "single points in four functionals, with PBE0's charges and bond orders, in the DFT code, 2 runs (53 atoms): 1,075 to 1,478 s each on 32 vCPUs (AMD EPYC, Intel Xeon).", "PBE0-D3(BJ) relaxations and vibrations, in the DFT code (41 atoms): 1,120 s on 16 vCPUs (AMD EPYC).", "single points in four functionals, with PBE0's charges and bond orders, in the DFT code (41 atoms): 1,367 s on 16 vCPUs (Intel Xeon).", "PBE0-D3(BJ) relaxations and vibrations, in the DFT code (12 atoms): 16 s on 4 vCPUs (AMD EPYC).", "single points in four functionals, with PBE0's charges and bond orders, in the DFT code (12 atoms): 53 s on 4 vCPUs (AMD EPYC).", "search for the saddle point, with the learned potential OrbMol-v2 (53 atoms): 2,654 s on 4 vCPUs (Intel Xeon).", "PBE0-D3(BJ) saddle search and vibrations, in the DFT code (53 atoms): 2,904 s on 32 vCPUs (AMD EPYC)."]}